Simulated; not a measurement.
{"material": "amorphous Zr₀.₆Sm₀.₄O₁.₈ on 4H-SiC", "family": "amorphous insulators on GaN and silicon carbide", "design": {"channel": "4H-SiC", "host": "Zr", "guest": "Sm", "share": 0.4, "nitrogen": 0}, "what": "one periodic stack of amorphous Zr₀.₆Sm₀.₄O₁.₈ and 4H-SiC(0001), with two interfaces", "formula": "Sm14Zr21C120H24O75Si120", "method": "Quenched from the melt with the learned potential PET-MAD, and partly relaxed in r²SCAN (our DFT code) with the channel's inner planes held. The barriers use this stack's line-up, HSE06 edges for the channel, and dielectric-dependent PBE0 edges for the vibrating glass. The channel is two mirrored halves, whose backs are capped with hydrogen and face each other across a gap.", "check_against_measurements": {"summary": "Barriers for holes were compared with 18 photoemission values from three groups, mostly of simple oxides on GaN. A change of insulator within one group's values was 0.63 eV off, against 1.03 eV for predicting no change, but among the metal oxides alone it was hardly better than predicting no change. Barriers for electrons failed the same check (1.6 eV off, no better than no change), and oxynitrides, the interface's own dipole and the other properties are unchecked.", "properties": {"barrier for holes": {"bar": "missed, with an error in a change of 0.63 eV, where 0.5 was allowed and predicting no change gives 1.03", "least_change_taken_as_resolved": "0.65 eV"}}, "failed": {"barrier for electrons": "an error in a change of 1.63 eV, against a bar of 0.50 and 1.60 for predicting no change"}}, "known_limit": "Against 12 measured cases on GaN and SiC, ten of this method's conduction edges were within about 0.8 eV, as often high as low. MgO's was about 3 eV too low, and that of an oxide of Al and Ti 1.5 eV too high. So a change in the barrier for electrons between insulators was no better than predicting none. Where our DFT code holds a lanthanide's 4f shell in the core, it uses pslibrary's PAW files with an added f projector. That projector was set by agreement with VASP, so a repeat in VASP isn't wholly independent.", "caveats": ["The learned potential treated Sm as Y. DFT has Sm with its 4f shell in the core, so the edges leave out any 4f levels.", "By our own rule, a cell is partly crystallised if its cations' strongest Bragg peak is over half a perfect crystal's. Glassy ones have 0.15 to 0.4 of it, and some lie between.", "The hybrid's gaps of these glasses can miss those of real films by about 2 eV either way. Silica's is 9.9 eV against a measured 8.9 (Afanas'ev and Stesmans, 2000), and MgO's barriers on GaN are 2.3 eV for holes and 0.1 for electrons, against a measured 1.2 and 2.8 (Supardan and colleagues, 2019)."], "quench_ps": 13.8, "partly_crystallised": false, "strongest_bragg_peak_of_the_cations": 0.362, "barriers_ev": {"electrons": 0.524, "holes": 2.091}, "r2scan_gap_at_one_k_point_ev": 2.767, "largest_force_left_ev_angstrom": 0.066, "structure_from_learned_potential": {"lattice_angstrom": [[9.228, 5.328, 0.0], [-9.228, 5.328, 0.0], [0.0, 0.0, 44.504]], "sites_fractional": [["Si", 0.9997, 0.5022, 0.6157], ["Si", 0.1674, 0.8348, 0.6164], ["Si", 0.9956, 0.0066, 0.617], ["Si", 0.1604, 0.3356, 0.6144], ["Si", 0.3337, 0.673, 0.6156], ["Si", 0.3254, 0.1697, 0.6166], ["Si", 0.4899, 0.4992, 0.6149], ["Si", 0.6647, 0.8338, 0.6157], ["Si", 0.4992, 0.005, 0.6169], ["Si", 0.6633, 0.3411, 0.618], ["Si", 0.8372, 0.6746, 0.6175], ["Si", 0.8324, 0.1712, 0.6164], ["C", 0.1662, 0.6695, 0.6015], ["C", 0.3319, 0.0038, 0.6029], ["C", 0.1616, 0.1689, 0.6015], ["C", 0.3282, 0.504, 0.6011], ["C", 0.5, 0.8384, 0.602], ["C", 0.495, 0.3345, 0.6021], ["C", 0.6647, 0.666, 0.6027], ["C", 0.8297, 0.002, 0.6021], ["C", 0.665, 0.1727, 0.6034], ["C", 0.8326, 0.5047, 0.6033], ["C", 0.0017, 0.8403, 0.603], ["C", 0.9958, 0.3357, 0.6009], ["Si", 0.1666, 0.6671, 0.5592], ["Si", 0.3331, 0.0007, 0.5598], ["Si", 0.1656, 0.1665, 0.5592], ["Si", 0.3324, 0.5008, 0.5589], ["Si", 0.5001, 0.8344, 0.5593], ["Si", 0.4992, 0.3332, 0.5595], ["Si", 0.6666, 0.6663, 0.5596], ["Si", 0.8328, 0.0004, 0.5595], ["Si", 0.6663, 0.1679, 0.56], ["Si", 0.8329, 0.5006, 0.56], ["Si", 0.0003, 0.8346, 0.5598], ["Si", 0.999, 0.3336, 0.5589], ["C", 0.1667, 0.5, 0.5452], ["C", 0.3333, 0.8333, 0.5452], ["C", 0.1667, 1.0, 0.5452], ["C", 0.3333, 0.3333, 0.5452], ["C", 0.5, 0.6667, 0.5452], ["C", 0.5, 0.1667, 0.5452], ["C", 0.6667, 0.5, 0.5452], ["C", 0.8333, 0.8333, 0.5452], ["C", 0.6667, 1.0, 0.5452], ["C", 0.8333, 0.3333, 0.5452], ["C", 0.0, 0.6667, 0.5452], ["C", 0.0, 0.1667, 0.5452], ["Si", 0.1667, 0.5, 0.5026], ["Si", 0.3333, 0.8333, 0.5026], ["Si", 0.1667, 1.0, 0.5026], ["Si", 0.3333, 0.3333, 0.5026], ["Si", 0.5, 0.6667, 0.5026], ["Si", 0.5, 0.1667, 0.5026], ["Si", 0.6667, 0.5, 0.5026], ["Si", 0.8333, 0.8333, 0.5026], ["Si", 0.6667, 1.0, 0.5026], ["Si", 0.8333, 0.3333, 0.5026], ["Si", 0.0, 0.6667, 0.5026], ["Si", 0.0, 0.1667, 0.5026], ["C", 0.1667, 0.6667, 0.4884], ["C", 0.3333, 0.0, 0.4884], ["C", 0.1667, 0.1667, 0.4884], ["C", 0.3333, 0.5, 0.4884], ["C", 0.5, 0.8333, 0.4884], ["C", 0.5, 0.3333, 0.4884], ["C", 0.6667, 0.6667, 0.4884], ["C", 0.8333, 0.0, 0.4884], ["C", 0.6667, 0.1667, 0.4884], ["C", 0.8333, 0.5, 0.4884], ["C", 0.0, 0.8333, 0.4884], ["C", 0.0, 0.3333, 0.4884], ["Si", 0.1667, 0.6667, 0.446], ["Si", 0.3333, 0.0, 0.446], ["Si", 0.1667, 0.1667, 0.446], ["Si", 0.3333, 0.5, 0.446], ["Si", 0.5, 0.8333, 0.446], ["Si", 0.5, 0.3333, 0.446], ["Si", 0.6667, 0.6667, 0.446], ["Si", 0.8333, 0.0, 0.446], ["Si", 0.6667, 0.1667, 0.446], ["Si", 0.8333, 0.5, 0.446], ["Si", 0.0, 0.8333, 0.446], ["Si", 0.0, 0.3333, 0.446], ["C", 1.0, 0.5, 0.432], ["C", 0.1667, 0.8333, 0.432], ["C", 0.0, 0.0, 0.432], ["C", 0.1667, 0.3333, 0.432], ["C", 0.3333, 0.6667, 0.432], ["C", 0.3333, 0.1667, 0.432], ["C", 0.5, 0.5, 0.432], ["C", 0.6667, 0.8333, 0.432], ["C", 0.5, 1.0, 0.432], ["C", 0.6667, 0.3333, 0.432], ["C", 0.8333, 0.6667, 0.432], ["C", 0.8333, 0.1667, 0.432], ["Si", 1.0, 0.5, 0.3895], ["Si", 0.1667, 0.8333, 0.3895], ["Si", 0.0, 0.0, 0.3895], ["Si", 0.1667, 0.3333, 0.3895], ["Si", 0.3333, 0.6667, 0.3895], ["Si", 0.3333, 0.1667, 0.3895], ["Si", 0.5, 0.5, 0.3895], ["Si", 0.6667, 0.8333, 0.3895], ["Si", 0.5, 1.0, 0.3895], ["Si", 0.6667, 0.3333, 0.3895], ["Si", 0.8333, 0.6667, 0.3895], ["Si", 0.8333, 0.1667, 0.3895], ["C", 0.1667, 0.6667, 0.3753], ["C", 0.3333, 0.0, 0.3753], ["C", 0.1667, 0.1667, 0.3753], ["C", 0.3333, 0.5, 0.3753], ["C", 0.5, 0.8333, 0.3753], ["C", 0.5, 0.3333, 0.3753], ["C", 0.6667, 0.6667, 0.3753], ["C", 0.8333, 0.0, 0.3753], ["C", 0.6667, 0.1667, 0.3753], ["C", 0.8333, 0.5, 0.3753], ["C", 0.0, 0.8333, 0.3753], ["C", 0.0, 0.3333, 0.3753], ["H", 0.1667, 0.6667, 0.3512], ["H", 0.3333, 0.0, 0.3512], ["H", 0.1667, 0.1667, 0.3512], ["H", 0.3333, 0.5, 0.3512], ["H", 0.5, 0.8333, 0.3512], ["H", 0.5, 0.3333, 0.3512], ["H", 0.6667, 0.6667, 0.3512], ["H", 0.8333, 0.0, 0.3512], ["H", 0.6667, 0.1667, 0.3512], ["H", 0.8333, 0.5, 0.3512], ["H", 0.0, 0.8333, 0.3512], ["H", 0.0, 0.3333, 0.3512], ["Si", 0.0037, 0.5027, 0.9997], ["Si", 0.1698, 0.8337, 0.0011], ["Si", 0.0047, 0.0002, 0.0007], ["Si", 0.1728, 0.3342, 0.0005], ["Si", 0.334, 0.665, 0.9992], ["Si", 0.3364, 0.1685, 0.0011], ["Si", 0.5017, 0.4992, 0.9986], ["Si", 0.673, 0.8325, 0.999], ["Si", 0.5014, 0.9988, 0.9994], ["Si", 0.669, 0.3312, 0.9985], ["Si", 0.8401, 0.6673, 0.9988], ["Si", 0.837, 0.1681, 0.9994], ["C", 0.1688, 0.6669, 0.0144], ["C", 0.3366, 0.0008, 0.014], ["C", 0.17, 0.1672, 0.0148], ["C", 0.3374, 0.5008, 0.0142], ["C", 0.5039, 0.833, 0.0129], ["C", 0.504, 0.3344, 0.0135], ["C", 0.6707, 0.6652, 0.0127], ["C", 0.8364, 0.0012, 0.0136], ["C", 0.6687, 0.1654, 0.0133], ["C", 0.835, 0.4988, 0.0132], ["C", 0.0027, 0.8326, 0.0144], ["C", 0.0035, 0.3348, 0.0131], ["Si", 0.1669, 0.6665, 0.0567], ["Si", 0.334, 0.0002, 0.0567], ["Si", 0.1672, 0.1668, 0.0569], ["Si", 0.3344, 0.5003, 0.0564], ["Si", 0.5009, 0.8334, 0.056], ["Si", 0.501, 0.3339, 0.0563], ["Si", 0.6672, 0.6662, 0.0559], ["Si", 0.8334, 0.0002, 0.0563], ["Si", 0.6669, 0.1663, 0.0562], ["Si", 0.8333, 0.4998, 0.0561], ["Si", 0.0, 0.8328, 0.0567], ["Si", 0.0005, 0.3337, 0.0562], ["C", 0.1667, 0.5, 0.0706], ["C", 0.3333, 0.8333, 0.0706], ["C", 0.1667, 1.0, 0.0706], ["C", 0.3333, 0.3333, 0.0706], ["C", 0.5, 0.6667, 0.0706], ["C", 0.5, 0.1667, 0.0706], ["C", 0.6667, 0.5, 0.0706], ["C", 0.8333, 0.8333, 0.0706], ["C", 0.6667, 1.0, 0.0706], ["C", 0.8333, 0.3333, 0.0706], ["C", 0.0, 0.6667, 0.0706], ["C", 0.0, 0.1667, 0.0706], ["Si", 0.1667, 0.5, 0.1132], ["Si", 0.3333, 0.8333, 0.1132], ["Si", 0.1667, 1.0, 0.1132], ["Si", 0.3333, 0.3333, 0.1132], ["Si", 0.5, 0.6667, 0.1132], ["Si", 0.5, 0.1667, 0.1132], ["Si", 0.6667, 0.5, 0.1132], ["Si", 0.8333, 0.8333, 0.1132], ["Si", 0.6667, 1.0, 0.1132], ["Si", 0.8333, 0.3333, 0.1132], ["Si", 0.0, 0.6667, 0.1132], ["Si", 0.0, 0.1667, 0.1132], ["C", 0.1667, 0.6667, 0.1273], ["C", 0.3333, 0.0, 0.1273], ["C", 0.1667, 0.1667, 0.1273], ["C", 0.3333, 0.5, 0.1273], ["C", 0.5, 0.8333, 0.1273], ["C", 0.5, 0.3333, 0.1273], ["C", 0.6667, 0.6667, 0.1273], ["C", 0.8333, 0.0, 0.1273], ["C", 0.6667, 0.1667, 0.1273], ["C", 0.8333, 0.5, 0.1273], ["C", 0.0, 0.8333, 0.1273], ["C", 0.0, 0.3333, 0.1273], ["Si", 0.1667, 0.6667, 0.1697], ["Si", 0.3333, 0.0, 0.1697], ["Si", 0.1667, 0.1667, 0.1697], ["Si", 0.3333, 0.5, 0.1697], ["Si", 0.5, 0.8333, 0.1697], ["Si", 0.5, 0.3333, 0.1697], ["Si", 0.6667, 0.6667, 0.1697], ["Si", 0.8333, 0.0, 0.1697], ["Si", 0.6667, 0.1667, 0.1697], ["Si", 0.8333, 0.5, 0.1697], ["Si", 0.0, 0.8333, 0.1697], ["Si", 0.0, 0.3333, 0.1697], ["C", 1.0, 0.5, 0.1838], ["C", 0.1667, 0.8333, 0.1838], ["C", 0.0, 0.0, 0.1838], ["C", 0.1667, 0.3333, 0.1838], ["C", 0.3333, 0.6667, 0.1838], ["C", 0.3333, 0.1667, 0.1838], ["C", 0.5, 0.5, 0.1838], ["C", 0.6667, 0.8333, 0.1838], ["C", 0.5, 1.0, 0.1838], ["C", 0.6667, 0.3333, 0.1838], ["C", 0.8333, 0.6667, 0.1838], ["C", 0.8333, 0.1667, 0.1838], ["Si", 1.0, 0.5, 0.2263], ["Si", 0.1667, 0.8333, 0.2263], ["Si", 0.0, 0.0, 0.2263], ["Si", 0.1667, 0.3333, 0.2263], ["Si", 0.3333, 0.6667, 0.2263], ["Si", 0.3333, 0.1667, 0.2263], ["Si", 0.5, 0.5, 0.2263], ["Si", 0.6667, 0.8333, 0.2263], ["Si", 0.5, 1.0, 0.2263], ["Si", 0.6667, 0.3333, 0.2263], ["Si", 0.8333, 0.6667, 0.2263], ["Si", 0.8333, 0.1667, 0.2263], ["C", 0.1667, 0.6667, 0.2405], ["C", 0.3333, 0.0, 0.2405], ["C", 0.1667, 0.1667, 0.2405], ["C", 0.3333, 0.5, 0.2405], ["C", 0.5, 0.8333, 0.2405], ["C", 0.5, 0.3333, 0.2405], ["C", 0.6667, 0.6667, 0.2405], ["C", 0.8333, 0.0, 0.2405], ["C", 0.6667, 0.1667, 0.2405], ["C", 0.8333, 0.5, 0.2405], ["C", 0.0, 0.8333, 0.2405], ["C", 0.0, 0.3333, 0.2405], ["H", 0.1667, 0.6667, 0.2645], ["H", 0.3333, 0.0, 0.2645], ["H", 0.1667, 0.1667, 0.2645], ["H", 0.3333, 0.5, 0.2645], ["H", 0.5, 0.8333, 0.2645], ["H", 0.5, 0.3333, 0.2645], ["H", 0.6667, 0.6667, 0.2645], ["H", 0.8333, 0.0, 0.2645], ["H", 0.6667, 0.1667, 0.2645], ["H", 0.8333, 0.5, 0.2645], ["H", 0.0, 0.8333, 0.2645], ["H", 0.0, 0.3333, 0.2645], ["O", 0.4607, 0.3675, 0.7049], ["Sm", 0.193, 0.7287, 0.8047], ["O", 0.5961, 0.7195, 0.8993], ["O", 0.6695, 0.3175, 0.9617], ["O", 0.5628, 0.464, 0.8025], ["O", 0.6567, 0.8218, 0.6527], ["Zr", 0.7812, 0.6141, 0.8196], ["O", 0.0613, 0.2141, 0.7913], ["O", 0.8575, 0.5861, 0.9029], ["O", 0.841, 0.1743, 0.9616], ["Sm", 0.0851, 0.9632, 0.8711], ["O", 0.8488, 0.6938, 0.6544], ["O", 0.65, 0.3516, 0.6549], ["Zr", 0.6198, 0.9729, 0.7988], ["O", 0.7834, 0.3947, 0.7571], ["O", 0.8761, 0.868, 0.9018], ["O", 0.6291, 0.7819, 0.7968], ["O", 0.3458, 0.8079, 0.7115], ["O", 0.0846, 0.5604, 0.8985], ["Zr", 0.3327, 0.0869, 0.8102], ["Zr", 0.3051, 0.6109, 0.7471], ["O", 0.7245, 0.4485, 0.8511], ["Zr", 0.2638, 0.5736, 0.8718], ["Zr", 0.353, 0.9579, 0.7456], ["Sm", 0.052, 0.8948, 0.6848], ["O", 0.2283, 0.5144, 0.7049], ["O", 0.3781, 0.7949, 0.77], ["Sm", 0.4877, 0.3653, 0.857], ["O", 0.9156, 0.9422, 0.7198], ["O", 0.0501, 0.4032, 0.8487], ["O", 0.0879, 0.5899, 0.7586], ["O", 0.3576, 0.7111, 0.8345], ["O", 0.6695, 0.9637, 0.755], ["Zr", 0.8987, 0.4618, 0.8701], ["O", 0.7796, 0.1786, 0.7896], ["O", 0.359, 0.7667, 0.8935], ["O", 0.9618, 0.5644, 0.8195], ["O", 0.6849, 0.8296, 0.962], ["Sm", 0.05, 0.3737, 0.9299], ["O", 0.8268, 0.3071, 0.9018], ["O", 0.322, 0.4409, 0.8444], ["O", 0.4626, 0.4914, 0.6517], ["O", 0.0181, 0.5101, 0.6525], ["O", 0.5568, 0.7118, 0.7078], ["Sm", 0.7031, 0.776, 0.7484], ["Sm", 0.9823, 0.3892, 0.7887], ["O", 0.0249, 0.69, 0.7065], ["Zr", 0.3284, 0.3265, 0.9303], ["O", 0.148, 0.8537, 0.9071], ["Sm", 0.5396, 0.3833, 0.7533], ["Zr", 0.9164, 0.122, 0.6894], ["O", 0.0093, 0.5143, 0.9623], ["O", 0.236, 0.0105, 0.7173], ["O", 0.0069, 0.9993, 0.9645], ["O", 0.3112, 0.1713, 0.6536], ["Zr", 0.7343, 0.8375, 0.8644], ["O", 0.4803, 0.0469, 0.7872], ["Zr", 0.6726, 0.174, 0.9308], ["Sm", 0.4459, 0.954, 0.8639], ["O", 0.5102, 0.4047, 0.9053], ["Zr", 0.9086, 0.6042, 0.7453], ["O", 0.3415, 0.6901, 0.6532], ["Sm", 0.1207, 0.0994, 0.75], ["Sm", 0.6811, 0.6073, 0.9257], ["O", 0.1537, 0.3323, 0.651], ["Zr", 0.1605, 0.647, 0.6809], ["Zr", 0.3036, 0.0104, 0.9331], ["O", 0.4828, 0.0788, 0.9072], ["O", 0.3351, 0.1718, 0.9638], ["O", 0.4977, 0.4909, 0.9614], ["O", 0.6975, 0.0348, 0.701], ["O", 0.9258, 0.2534, 0.7252], ["O", 0.535, 0.1531, 0.7293], ["O", 0.17, 0.8224, 0.6538], ["O", 0.0283, 0.179, 0.913], ["O", 0.1365, 0.2069, 0.7071], ["Zr", 0.0968, 0.2375, 0.8348], ["O", 0.8478, 0.1772, 0.6528], ["O", 0.2707, 0.456, 0.9073], ["Zr", 0.7308, 0.1682, 0.7421], ["O", 0.1839, 0.3353, 0.9639], ["O", 0.4936, 0.9994, 0.9617], ["O", 0.1719, 0.8371, 0.9639], ["O", 0.2361, 0.5187, 0.7897], ["Zr", 0.5314, 0.8541, 0.6828], ["Zr", 0.2892, 0.3756, 0.6845], ["O", 0.9873, 0.015, 0.6543], ["O", 0.7239, 0.5873, 0.7263], ["O", 0.6132, 0.6346, 0.8447], ["O", 0.2364, 0.1626, 0.8405], ["O", 0.8556, 0.7062, 0.7769], ["O", 0.8575, 0.6691, 0.9616], ["O", 0.4864, 0.1639, 0.8418], ["O", 0.193, 0.9144, 0.777], ["O", 0.3289, 0.6639, 0.9632], ["O", 0.4978, 0.0052, 0.6544], ["Sm", 0.4794, 0.1817, 0.6819], ["O", 0.2577, 0.1369, 0.9071], ["Zr", 0.0226, 0.6736, 0.9315], ["Zr", 0.8786, 0.0083, 0.9321], ["Zr", 0.4501, 0.5846, 0.8083], ["O", 0.9467, 0.0571, 0.8531], ["O", 0.4607, 0.561, 0.7595], ["O", 0.8908, 0.7885, 0.8451], ["O", 0.6391, 0.9528, 0.8451], ["Sm", 0.651, 0.5913, 0.6808], ["Sm", 0.4966, 0.7992, 0.9318], ["O", 0.336, 0.2041, 0.7717], ["O", 0.6935, 0.0059, 0.9152], ["O", 0.2357, 0.9023, 0.8388]]}, "structure_after_r2scan": {"lattice_angstrom": [[9.228, 5.328, 0.0], [-9.228, 5.328, 0.0], [0.0, 0.0, 44.504]], "sites_fractional": [["Si", 0.9988, 0.499, 0.6153], ["Si", 0.1678, 0.831, 0.6159], ["Si", 0.9945, 0.0037, 0.6157], ["Si", 0.1603, 0.3332, 0.6136], ["Si", 0.3335, 0.6693, 0.6151], ["Si", 0.325, 0.1663, 0.616], ["Si", 0.4887, 0.4959, 0.6145], ["Si", 0.6655, 0.8333, 0.6151], ["Si", 0.4991, 0.9998, 0.6162], ["Si", 0.6624, 0.3377, 0.6177], ["Si", 0.8384, 0.6725, 0.6166], ["Si", 0.8325, 0.1693, 0.6158], ["C", 0.1658, 0.6661, 0.6012], ["C", 0.332, 0.0009, 0.6026], ["C", 0.1617, 0.1667, 0.601], ["C", 0.3281, 0.5014, 0.6006], ["C", 0.4995, 0.8345, 0.6013], ["C", 0.4947, 0.332, 0.6018], ["C", 0.6643, 0.6642, 0.6027], ["C", 0.8295, 0.0008, 0.6012], ["C", 0.6647, 0.1699, 0.6032], ["C", 0.832, 0.5017, 0.6028], ["C", 0.0027, 0.8385, 0.6024], ["C", 0.9956, 0.3335, 0.6005], ["Si", 0.1666, 0.6664, 0.559], ["Si", 0.3331, 0.0002, 0.5597], ["Si", 0.1657, 0.1662, 0.559], ["Si", 0.3323, 0.5004, 0.5587], ["Si", 0.4999, 0.8336, 0.5591], ["Si", 0.4992, 0.3327, 0.5594], ["Si", 0.6663, 0.6658, 0.5596], ["Si", 0.8327, 0.0003, 0.5591], ["Si", 0.6663, 0.1675, 0.5599], ["Si", 0.8328, 0.4999, 0.5598], ["Si", 0.0008, 0.8345, 0.5596], ["Si", 0.9989, 0.3333, 0.5588], ["C", 0.1667, 0.5, 0.5452], ["C", 0.3333, 0.8333, 0.5452], ["C", 0.1667, 1.0, 0.5452], ["C", 0.3333, 0.3333, 0.5452], ["C", 0.5, 0.6667, 0.5452], ["C", 0.5, 0.1667, 0.5452], ["C", 0.6667, 0.5, 0.5452], ["C", 0.8333, 0.8333, 0.5452], ["C", 0.6667, 1.0, 0.5452], ["C", 0.8333, 0.3333, 0.5452], ["C", 0.0, 0.6667, 0.5452], ["C", 0.0, 0.1667, 0.5452], ["Si", 0.1667, 0.5, 0.5026], ["Si", 0.3333, 0.8333, 0.5026], ["Si", 0.1667, 1.0, 0.5026], ["Si", 0.3333, 0.3333, 0.5026], ["Si", 0.5, 0.6667, 0.5026], ["Si", 0.5, 0.1667, 0.5026], ["Si", 0.6667, 0.5, 0.5026], ["Si", 0.8333, 0.8333, 0.5026], ["Si", 0.6667, 1.0, 0.5026], ["Si", 0.8333, 0.3333, 0.5026], ["Si", 0.0, 0.6667, 0.5026], ["Si", 0.0, 0.1667, 0.5026], ["C", 0.1667, 0.6667, 0.4884], ["C", 0.3333, 0.0, 0.4884], ["C", 0.1667, 0.1667, 0.4884], ["C", 0.3333, 0.5, 0.4884], ["C", 0.5, 0.8333, 0.4884], ["C", 0.5, 0.3333, 0.4884], ["C", 0.6667, 0.6667, 0.4884], ["C", 0.8333, 0.0, 0.4884], ["C", 0.6667, 0.1667, 0.4884], ["C", 0.8333, 0.5, 0.4884], ["C", 0.0, 0.8333, 0.4884], ["C", 0.0, 0.3333, 0.4884], ["Si", 0.1667, 0.6667, 0.446], ["Si", 0.3333, 0.0, 0.446], ["Si", 0.1667, 0.1667, 0.446], ["Si", 0.3333, 0.5, 0.446], ["Si", 0.5, 0.8333, 0.446], ["Si", 0.5, 0.3333, 0.446], ["Si", 0.6667, 0.6667, 0.446], ["Si", 0.8333, 0.0, 0.446], ["Si", 0.6667, 0.1667, 0.446], ["Si", 0.8333, 0.5, 0.446], ["Si", 0.0, 0.8333, 0.446], ["Si", 0.0, 0.3333, 0.446], ["C", 1.0, 0.5, 0.432], ["C", 0.1667, 0.8333, 0.432], ["C", 0.0, 0.0, 0.432], ["C", 0.1667, 0.3333, 0.432], ["C", 0.3333, 0.6667, 0.432], ["C", 0.3333, 0.1667, 0.432], ["C", 0.5, 0.5, 0.432], ["C", 0.6667, 0.8333, 0.432], ["C", 0.5, 1.0, 0.432], ["C", 0.6667, 0.3333, 0.432], ["C", 0.8333, 0.6667, 0.432], ["C", 0.8333, 0.1667, 0.432], ["Si", 1.0, 0.5, 0.3895], ["Si", 0.1667, 0.8333, 0.3895], ["Si", 0.0, 0.0, 0.3895], ["Si", 0.1667, 0.3333, 0.3895], ["Si", 0.3333, 0.6667, 0.3895], ["Si", 0.3333, 0.1667, 0.3895], ["Si", 0.5, 0.5, 0.3895], ["Si", 0.6667, 0.8333, 0.3895], ["Si", 0.5, 1.0, 0.3895], ["Si", 0.6667, 0.3333, 0.3895], ["Si", 0.8333, 0.6667, 0.3895], ["Si", 0.8333, 0.1667, 0.3895], ["C", 0.1667, 0.6667, 0.3753], ["C", 0.3333, 0.0, 0.3753], ["C", 0.1667, 0.1667, 0.3753], ["C", 0.3333, 0.5, 0.3753], ["C", 0.5, 0.8333, 0.3753], ["C", 0.5, 0.3333, 0.3753], ["C", 0.6667, 0.6667, 0.3753], ["C", 0.8333, 0.0, 0.3753], ["C", 0.6667, 0.1667, 0.3753], ["C", 0.8333, 0.5, 0.3753], ["C", 0.0, 0.8333, 0.3753], ["C", 0.0, 0.3333, 0.3753], ["H", 0.1667, 0.6667, 0.3512], ["H", 0.3333, 0.0, 0.3512], ["H", 0.1667, 0.1667, 0.3512], ["H", 0.3333, 0.5, 0.3512], ["H", 0.5, 0.8333, 0.3512], ["H", 0.5, 0.3333, 0.3512], ["H", 0.6667, 0.6667, 0.3512], ["H", 0.8333, 0.0, 0.3512], ["H", 0.6667, 0.1667, 0.3512], ["H", 0.8333, 0.5, 0.3512], ["H", 0.0, 0.8333, 0.3512], ["H", 0.0, 0.3333, 0.3512], ["Si", 0.0023, 0.5012, 0.0004], ["Si", 0.1691, 0.8328, 0.0017], ["Si", 0.0037, 0.9991, 0.0005], ["Si", 0.1721, 0.3321, 0.0011], ["Si", 0.3298, 0.6611, 0.9998], ["Si", 0.3355, 0.1672, 0.0019], ["Si", 0.5007, 0.4984, 0.9997], ["Si", 0.6722, 0.8303, 0.9991], ["Si", 0.5, 0.9981, 0.9998], ["Si", 0.6684, 0.3306, 0.999], ["Si", 0.8409, 0.6664, 0.9995], ["Si", 0.8359, 0.1662, 0.9996], ["C", 0.1673, 0.6659, 0.0149], ["C", 0.3358, 0.9999, 0.0145], ["C", 0.1686, 0.1652, 0.0151], ["C", 0.336, 0.4993, 0.0147], ["C", 0.5022, 0.831, 0.0126], ["C", 0.5034, 0.3334, 0.014], ["C", 0.6708, 0.6643, 0.0131], ["C", 0.8354, 0.9996, 0.0136], ["C", 0.6682, 0.1643, 0.0135], ["C", 0.8341, 0.4975, 0.0138], ["C", 0.0025, 0.8328, 0.0147], ["C", 0.0028, 0.3332, 0.0133], ["Si", 0.1665, 0.6663, 0.0569], ["Si", 0.3338, 0.9999, 0.0569], ["Si", 0.1668, 0.1663, 0.057], ["Si", 0.3339, 0.4999, 0.0567], ["Si", 0.5006, 0.8329, 0.0559], ["Si", 0.5009, 0.3337, 0.0565], ["Si", 0.6674, 0.666, 0.0561], ["Si", 0.8332, 0.9999, 0.0563], ["Si", 0.6668, 0.1661, 0.0562], ["Si", 0.8331, 0.4995, 0.0563], ["Si", 0.0001, 0.833, 0.0568], ["Si", 0.0003, 0.3333, 0.0563], ["C", 0.1667, 0.5, 0.0706], ["C", 0.3333, 0.8333, 0.0706], ["C", 0.1667, 1.0, 0.0706], ["C", 0.3333, 0.3333, 0.0706], ["C", 0.5, 0.6667, 0.0706], ["C", 0.5, 0.1667, 0.0706], ["C", 0.6667, 0.5, 0.0706], ["C", 0.8333, 0.8333, 0.0706], ["C", 0.6667, 1.0, 0.0706], ["C", 0.8333, 0.3333, 0.0706], ["C", 0.0, 0.6667, 0.0706], ["C", 0.0, 0.1667, 0.0706], ["Si", 0.1667, 0.5, 0.1132], ["Si", 0.3333, 0.8333, 0.1132], ["Si", 0.1667, 1.0, 0.1132], ["Si", 0.3333, 0.3333, 0.1132], ["Si", 0.5, 0.6667, 0.1132], ["Si", 0.5, 0.1667, 0.1132], ["Si", 0.6667, 0.5, 0.1132], ["Si", 0.8333, 0.8333, 0.1132], ["Si", 0.6667, 1.0, 0.1132], ["Si", 0.8333, 0.3333, 0.1132], ["Si", 0.0, 0.6667, 0.1132], ["Si", 0.0, 0.1667, 0.1132], ["C", 0.1667, 0.6667, 0.1273], ["C", 0.3333, 0.0, 0.1273], ["C", 0.1667, 0.1667, 0.1273], ["C", 0.3333, 0.5, 0.1273], ["C", 0.5, 0.8333, 0.1273], ["C", 0.5, 0.3333, 0.1273], ["C", 0.6667, 0.6667, 0.1273], ["C", 0.8333, 0.0, 0.1273], ["C", 0.6667, 0.1667, 0.1273], ["C", 0.8333, 0.5, 0.1273], ["C", 0.0, 0.8333, 0.1273], ["C", 0.0, 0.3333, 0.1273], ["Si", 0.1667, 0.6667, 0.1697], ["Si", 0.3333, 0.0, 0.1697], ["Si", 0.1667, 0.1667, 0.1697], ["Si", 0.3333, 0.5, 0.1697], ["Si", 0.5, 0.8333, 0.1697], ["Si", 0.5, 0.3333, 0.1697], ["Si", 0.6667, 0.6667, 0.1697], ["Si", 0.8333, 0.0, 0.1697], ["Si", 0.6667, 0.1667, 0.1697], ["Si", 0.8333, 0.5, 0.1697], ["Si", 0.0, 0.8333, 0.1697], ["Si", 0.0, 0.3333, 0.1697], ["C", 1.0, 0.5, 0.1838], ["C", 0.1667, 0.8333, 0.1838], ["C", 0.0, 0.0, 0.1838], ["C", 0.1667, 0.3333, 0.1838], ["C", 0.3333, 0.6667, 0.1838], ["C", 0.3333, 0.1667, 0.1838], ["C", 0.5, 0.5, 0.1838], ["C", 0.6667, 0.8333, 0.1838], ["C", 0.5, 1.0, 0.1838], ["C", 0.6667, 0.3333, 0.1838], ["C", 0.8333, 0.6667, 0.1838], ["C", 0.8333, 0.1667, 0.1838], ["Si", 1.0, 0.5, 0.2263], ["Si", 0.1667, 0.8333, 0.2263], ["Si", 0.0, 0.0, 0.2263], ["Si", 0.1667, 0.3333, 0.2263], ["Si", 0.3333, 0.6667, 0.2263], ["Si", 0.3333, 0.1667, 0.2263], ["Si", 0.5, 0.5, 0.2263], ["Si", 0.6667, 0.8333, 0.2263], ["Si", 0.5, 1.0, 0.2263], ["Si", 0.6667, 0.3333, 0.2263], ["Si", 0.8333, 0.6667, 0.2263], ["Si", 0.8333, 0.1667, 0.2263], ["C", 0.1667, 0.6667, 0.2405], ["C", 0.3333, 0.0, 0.2405], ["C", 0.1667, 0.1667, 0.2405], ["C", 0.3333, 0.5, 0.2405], ["C", 0.5, 0.8333, 0.2405], ["C", 0.5, 0.3333, 0.2405], ["C", 0.6667, 0.6667, 0.2405], ["C", 0.8333, 0.0, 0.2405], ["C", 0.6667, 0.1667, 0.2405], ["C", 0.8333, 0.5, 0.2405], ["C", 0.0, 0.8333, 0.2405], ["C", 0.0, 0.3333, 0.2405], ["H", 0.1667, 0.6667, 0.2645], ["H", 0.3333, 0.0, 0.2645], ["H", 0.1667, 0.1667, 0.2645], ["H", 0.3333, 0.5, 0.2645], ["H", 0.5, 0.8333, 0.2645], ["H", 0.5, 0.3333, 0.2645], ["H", 0.6667, 0.6667, 0.2645], ["H", 0.8333, 0.0, 0.2645], ["H", 0.6667, 0.1667, 0.2645], ["H", 0.8333, 0.5, 0.2645], ["H", 0.0, 0.8333, 0.2645], ["H", 0.0, 0.3333, 0.2645], ["O", 0.4522, 0.3481, 0.7045], ["Sm", 0.1799, 0.7109, 0.805], ["O", 0.58, 0.71, 0.8978], ["O", 0.669, 0.318, 0.9623], ["O", 0.5505, 0.4445, 0.8026], ["O", 0.6631, 0.8301, 0.6519], ["Zr", 0.7619, 0.592, 0.8206], ["O", 0.0365, 0.1944, 0.7953], ["O", 0.8662, 0.5922, 0.9028], ["O", 0.8379, 0.1692, 0.9618], ["Sm", 0.0698, 0.9424, 0.8721], ["O", 0.8555, 0.6912, 0.653], ["O", 0.6477, 0.3472, 0.6545], ["Zr", 0.5932, 0.9392, 0.7971], ["O", 0.7898, 0.3733, 0.7548], ["O", 0.8579, 0.8521, 0.9028], ["O", 0.6159, 0.7571, 0.7968], ["O", 0.3414, 0.7889, 0.7113], ["O", 0.0831, 0.5546, 0.8991], ["Zr", 0.3078, 0.0683, 0.8099], ["Zr", 0.2922, 0.5893, 0.7468], ["O", 0.7109, 0.4333, 0.8531], ["Zr", 0.2593, 0.5628, 0.8722], ["Zr", 0.3422, 0.9388, 0.746], ["Sm", 0.0587, 0.8961, 0.6845], ["O", 0.2199, 0.4951, 0.7044], ["O", 0.3736, 0.7752, 0.7698], ["Sm", 0.467, 0.3455, 0.8603], ["O", 0.9033, 0.9214, 0.7192], ["O", 0.0401, 0.3923, 0.8504], ["O", 0.0816, 0.5706, 0.7583], ["O", 0.3521, 0.6955, 0.834], ["O", 0.652, 0.9387, 0.7535], ["Zr", 0.8932, 0.4598, 0.871], ["O", 0.7526, 0.1487, 0.7888], ["O", 0.3472, 0.7549, 0.8929], ["O", 0.9448, 0.5452, 0.8218], ["O", 0.6845, 0.8246, 0.962], ["Sm", 0.0456, 0.3648, 0.9303], ["O", 0.8191, 0.3031, 0.9023], ["O", 0.3059, 0.4234, 0.8444], ["O", 0.4581, 0.4834, 0.6511], ["O", 0.0146, 0.5032, 0.652], ["O", 0.5571, 0.6947, 0.7052], ["Sm", 0.6929, 0.7493, 0.7484], ["Sm", 0.9618, 0.3672, 0.7911], ["O", 0.0221, 0.6766, 0.7063], ["Zr", 0.3346, 0.3265, 0.9327], ["O", 0.1525, 0.8505, 0.9084], ["Sm", 0.5286, 0.3543, 0.7537], ["Zr", 0.906, 0.101, 0.687], ["O", 0.0053, 0.5105, 0.9633], ["O", 0.2555, 0.0026, 0.7138], ["O", 0.005, 0.9985, 0.9642], ["O", 0.3079, 0.1641, 0.6529], ["Zr", 0.7197, 0.8234, 0.8634], ["O", 0.4517, 0.0161, 0.7901], ["Zr", 0.6687, 0.1721, 0.9317], ["Sm", 0.4411, 0.9485, 0.8631], ["O", 0.5165, 0.3963, 0.9089], ["Zr", 0.9061, 0.5877, 0.7448], ["O", 0.3416, 0.682, 0.6527], ["Sm", 0.0843, 0.105, 0.7508], ["Sm", 0.6846, 0.6121, 0.9265], ["O", 0.153, 0.3303, 0.65], ["Zr", 0.1589, 0.6365, 0.6803], ["Zr", 0.3035, 0.0109, 0.934], ["O", 0.4803, 0.0747, 0.9076], ["O", 0.3356, 0.1701, 0.9647], ["O", 0.4949, 0.4922, 0.9627], ["O", 0.6907, 0.0318, 0.6998], ["O", 0.9331, 0.2099, 0.7301], ["O", 0.5303, 0.1382, 0.7331], ["O", 0.1726, 0.8139, 0.653], ["O", 0.0187, 0.1644, 0.9107], ["O", 0.1274, 0.1782, 0.7021], ["Zr", 0.0763, 0.22, 0.8387], ["O", 0.847, 0.1749, 0.6524], ["O", 0.2722, 0.446, 0.9071], ["Zr", 0.7287, 0.1473, 0.7421], ["O", 0.1832, 0.3283, 0.9645], ["O", 0.4903, 0.9998, 0.9622], ["O", 0.1732, 0.8361, 0.9646], ["O", 0.2246, 0.4947, 0.7892], ["Zr", 0.5268, 0.8371, 0.6824], ["Zr", 0.2859, 0.3594, 0.683], ["O", 0.9806, 0.0088, 0.6528], ["O", 0.7168, 0.558, 0.7267], ["O", 0.5966, 0.6147, 0.8449], ["O", 0.2137, 0.1424, 0.8412], ["O", 0.8464, 0.6776, 0.7777], ["O", 0.8634, 0.6693, 0.9626], ["O", 0.4675, 0.153, 0.8401], ["O", 0.177, 0.8909, 0.775], ["O", 0.3142, 0.65, 0.9639], ["O", 0.4968, 0.991, 0.6532], ["Sm", 0.472, 0.1557, 0.6829], ["O", 0.2624, 0.1395, 0.9077], ["Zr", 0.0258, 0.6703, 0.9331], ["Zr", 0.8709, 0.0013, 0.9322], ["Zr", 0.4344, 0.5605, 0.8081], ["O", 0.9223, 0.0366, 0.8544], ["O", 0.4469, 0.5389, 0.7586], ["O", 0.873, 0.772, 0.8446], ["O", 0.6295, 0.9377, 0.843], ["Sm", 0.6558, 0.5645, 0.6795], ["Sm", 0.4853, 0.7929, 0.9326], ["O", 0.3078, 0.1838, 0.7722], ["O", 0.6896, 0.0041, 0.9156], ["O", 0.218, 0.8867, 0.8391]]}, "definitions": "The barrier for holes is the channel's valence edge less the insulator's, and that for electrons is the insulator's conduction edge less the channel's. By our own rule, the glass's valence edge passes over one filled level for every 20 anions, which in oxides usually puts it 0.2 to 0.7 eV under the highest, and with nitrogen can put it further. Its conduction edge passes over up to as many empty levels that are spread over fewer than ten atoms.", "run_times": ["r²SCAN and HSE06 on the channel's crystal in our DFT code (8 atoms): 8 s on 16 vCPUs (Intel Xeon).", "melt, quench and vibrations of the glass with PET-MAD, 6 runs (98 atoms): 1,006 to 2,335 s each on 4 vCPUs (AMD EPYC, Intel Xeon).", "r²SCAN relaxation of the glass in our DFT code, 6 runs (98 atoms): 217 to 814 s each on 16 vCPUs (Intel Xeon).", "levels of the glass in our DFT code, once with HSE06 and twice with dielectric-dependent PBE0, 6 runs (98 atoms): 356 to 635 s each on 16 vCPUs (Intel Xeon).", "melt and quench of the insulator on the channel with PET-MAD, 10 runs (278 atoms): 809 to 1,934 s each on 16 vCPUs (AMD EPYC, Intel Xeon).", "r²SCAN relaxation of the stack in our DFT code, 10 runs (374 atoms): 261 to 964 s each on 16 vCPUs (Intel Xeon)."]}